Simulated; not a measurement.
{"formula": "Sc2BrCl3", "space_group": "C2/m", "property": "magnetic ground state among collinear orders", "method": {"name": "r²SCAN+rVV10", "program": "dft", "known_error": "On insulators without a U in our tests, it told rightly whether a magnet has a net moment or is an antiferromagnet in 124 of 135, missed measured ordered moments by 0.4 μB on average, and gave an order to 9 of 22 that really have none. Its competing phases and elements may have used any of our builds. Put on one zero, their energies agreed within 0.13 meV per atom in nine of ten, but about one magnetic run in fifty ended in another state."}, "notes": ["The moments are spins alone, and a site's is that within a sphere whose radius is about 0.4 of its atom's shortest bond.", "A label such as Sc1 counts that element's sites, in the structure's order.", "Without a U, the gap in r²SCAN+rVV10 of a compound with moments on an open d shell can be several times too narrow."], "caution": "Some of these results are doubtful; see the notes after them.", "values": {"magnetic_order": "antiferromagnetic", "kind_of_order_is_decided_in_this_method": true, "net_moment_μB_per_formula_unit": 0.0, "site_moments_μB": {"Sc1": [0.55, -0.55], "Sc2": [0.55, -0.55], "Cl1": [0.03, -0.03], "Cl2": [0.03, -0.03]}, "list_of_orders": [{"order": "the ground state's order (spins opposed in none of the Sc1–Sc1 pairs at 3.18 Å, all of the Sc1–Sc2 pairs at 4.02 Å and all of the Sc2–Sc2 pairs at 6.28 Å)", "energy_meV_per_magnetic_atom": -7.3}, {"order": "spins opposed in none of the Sc1–Sc1 pairs at 3.18 Å, all of the Sc1–Sc2 pairs at 4.02 Å and none of the Sc2–Sc2 pairs at 6.28 Å", "energy_meV_per_magnetic_atom": -7.1}, {"order": "parallel spins", "energy_meV_per_magnetic_atom": 0}]}, "structure": {"cell": {"a": 14.192, "b": 3.593, "c": 12.468, "beta": 116.68}, "sites": [["Sc", "4i", 0.2504, 0, 0.3949], ["Sc", "4i", 0.2534, 0, 0.8953], ["Br", "4i", 0.3762, 0, 0.7712], ["Cl", "4i", 0.114, 0, 0.9725], ["Cl", "4i", 0.1141, 0, 0.4789], ["Cl", "4i", 0.3554, 0, 0.2621]], "relaxed_in": "r²SCAN+rVV10", "starting_structure": "a calculated one from the Alexandria database"}, "ground_state": {"method": "r²SCAN+rVV10", "program": "dft", "energy_above_hull_meV_per_atom": 31}, "notes_on_the_results": {"notes": ["By their coarse meshes of k-points, the list's energies can be several meV off.", "Started from a learned potential's guess instead, DFT relaxes the crystal into another form, with space group C2/m and 23.82 Å³ per atom, which is 9 meV per atom lower, and which the energy above the hull doesn't count. That form is antiferromagnetic, with moments of up to 0.55 μB within atomic spheres.", "Spins are parallel out to 3.59 Å, and opposed in all of the Sc1–Sc2 pairs at 4.02 Å. The spins form (1 0 −1) layers 2.4 to 3.2 Å apart, two up and two down.", "This is the lowest state found from 14 collinear starts. The list's distances and energies, per Sc, are from rougher runs with fewer k-points, on one structure close to the final one. With the two compared states relaxed and with the full k-points, this state lies 6.3 meV per Sc below parallel spins. The list leaves out further states, from +25 up."]}}